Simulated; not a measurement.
{"formula": "Ba2YAg5S6", "space_group": "C2/m", "property": "refractive index and optical absorption", "method": {"name": "r²SCAN by independent particles, moved to HSE06's gap, without excitons, local fields, phonons or spin–orbit coupling", "program": "dft", "known_error": "In our tests on 54 crystals with direct gaps over 1.2 eV, it missed the refractive index measured below the gap by 3% on average, while Abbe numbers were about a quarter too high, and absorption near the edge was often only half the measured."}, "notes": ["The onsets share the error of HSE06's gap. In our tests on 80 compounds of Cu or Ag, HSE06 missed the measured gap by 0.35 eV on average, and was usually too narrow.", "The remaining notes are on the crystal's structure and ground state.", "r²SCAN puts Cu's and Ag's filled d levels too high, so such a compound's gap is typically 0.6 to 1.1 eV too narrow, and can close."], "values": {"refractive_index_at_long_wavelengths": 2.49, "electronic_permittivity": 6.22, "refractive_index_at_589_nm": 2.68, "refractive_index_at_589_nm_by_polarisation": {"along b": 2.62, "at 30° from a": 2.69, "at 35° from c": 2.73}, "birefringence_at_long_wavelengths": 0.093, "birefringence_at_589_nm": 0.101, "abbe_number": null, "onset_of_direct_absorption_at_1_per_μm_eV": 2.51, "onset_above_band_gap_eV": 0.26, "onset_of_direct_absorption_at_10_per_μm_eV": 3.27, "direct_absorption_at_589_nm_per_μm": 0, "efficiency_of_an_ideal_solar_cell_0.5_μm_thick_by_direct_absorption_percent": 10.0}, "structure": {"cell": {"a": 13.945, "b": 4.183, "c": 11.222, "beta": 95.14}, "sites": [["Ag", "2a", 0, 0, 0], ["Ag", "4i", 0.0185, 0, 0.2521], ["Ag", "4i", 0.3558, 0, 0.0421], ["Ba", "4i", 0.2537, 0, 0.7036], ["Y", "2d", 0, 0.5, 0.5], ["S", "4i", 0.1253, 0, 0.4527], ["S", "4i", 0.1586, 0, 0.1007], ["S", "4i", 0.4126, 0, 0.2674]], "relaxed_in": "r²SCAN", "starting_structure": "a calculated one from the Materials Project"}, "ground_state": {"method": "r²SCAN", "program": "dft", "energy_above_hull_meV_per_atom": 0, "magnetic_order": "none"}, "notes_on_the_results": {"notes": ["Every transition is moved up by 0.59 eV, which makes the least direct gap 2.45 eV, as in HSE06. The band gap in HSE06 is 2.24 eV, and without phonons nothing is absorbed between the two.", "The transition across r²SCAN's least direct gap, at Γ, is weak: its Kane energy 2|p|²/m is 0.73 eV, as a mean over polarisations. The first transition at that point whose mean Kane energy is 1 eV or more lies 0.45 eV higher.", "Some polarisation reaches 1 per μm at 2.47 eV, and at 2.89 eV all of them do, a spread of 0.41 eV.", "Up to 9 eV, the mean ε₂, smoothed, has a peak of 9.2 at 5.0 eV.", "The mean index rises by 0.1987 from 656 to 486 nm, for an Abbe number of 8.5, which doesn't count, since the crystal absorbs at or near those wavelengths.", "Sunlight (AM1.5G) offers 9.9 mA/cm² above the band gap of 2.24 eV, of which a film 500 nm thick on a mirror, with no reflection at its front, absorbs 5.7. With only the radiative loss of a perfect absorber with that gap, a film's efficiency would be 10.0%."]}, "run_times": {"this_property": ["HSE06 single point with band energies (14 atoms, 36 k-points, bands at 1 k-point): 96 s on 16 vCPUs (AMD EPYC).", "r²SCAN single point with independent-particle optics, 2 runs (14 atoms, 60 k-points): 51 s (1 k-point for the optics, 39 empty bands) and 14 min (76 empty bands) on 4 vCPUs (Intel Xeon).", "Together these used 83 vCPU-minutes."]}}